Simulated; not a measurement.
{"material": "amorphous SiO₂/largely crystalline HfO₂ with an oxide layer of 75% Ho and 25% Ti", "family": "dipole layers between amorphous silica and largely crystalline hafnia", "design": {"dopant": "Ti", "codopant": "Ho", "share": 75}, "added_cations_1e14_per_cm2": {"Ho": 5.44, "Ti": 1.81}, "method": "Learned potentials made this structure. NEP89 quenched the two films, and PET-MAD relaxed them, and then, with every mass set to 25 u, melted the middle of the stack at 5000 K, held it at 3200 K for 4.5 ps, cooled it to 1400 K in 9 ps and then to 100 K, and relaxed it. r²SCAN in our DFT code at 500 eV (PAW, Γ point, dipole correction) then relaxed it for up to 12 steps, towards 0.12 eV/Å. Atoms tagged 0 stayed where the potentials put them, and those tagged 2 moved as one body. The undoped stacks' and crystalline oxides' values were calculated beforehand in our DFT code, with the same PAW files. A threshold shift is the vacuum step of a blank, which is the same stack with a layer of HfO₂, less this stack's. The learned potential is poor for open 4f shells, so it melted Y in place of Ho, and only the DFT relaxation tells the two apart. There Ho is trivalent, with its 4f electrons held in the core, so their levels are left out of the gap.", "check_against_measurements": "This method missed its check: for six elements, differences between mean shifts were 0.32 V off, where 0.25 was allowed and predicting no change gives 0.44. That supports a large change's direction, and not its size. The other quantities are unchecked. No measured shift was compared for Ho. Measured with Ti alone, in other stacks: about +0.25 V for 1 nm of its oxide (Maeng et al., Applied Physics Letters 96, 082905, 2010).", "limits": "There is no silicon channel, gate metal or fixed charge, and the layer was put at the interface by hand. The potentials have no explicit long-range electrostatics. PET-MAD's energies favour large dipoles more than r²SCAN's do, so it probably exaggerates differences between layers. The slab's free faces can set its gap. The melt's height is fixed by an assumed volume for each oxide, which the added thickness mostly repeats.", "note": "This is one small glass. Its step scatters from glass to glass by 0.6 to 1.2 V, depending on the layer, so only the mean of many is a prediction. A state's shares are as our DFT code divides it among the atoms, and another division would give other shares.", "caution": "Some of these results are doubtful; see the notes after them.", "zero_of_the_shifts": "The blank only adds HfO₂ to HfO₂, which should shift nothing, yet its vacuum step lies 0.26 ± 0.05 V from that of the stack with no layer, for an unknown cause. So the zero of these shifts is unsure by about that much, and those from the blank were mostly more negative than the measured ones. This layer's mean shift is negative from the blank and positive from the stack with no layer, so the calculation doesn't show which way it moves a threshold.", "threshold_shift_of_all_cells_V": {"mean": -0.199, "standard_error": 0.074, "cells": 127, "mean_from_the_stack_with_no_layer": 0.061}, "r2SCAN": {"vacuum_step_hafnia_less_silica_eV": -1.219, "slab_gap_eV": 3.975, "highest_filled_state_shares": {"O": 0.96, "Si": 0.0, "Hf": 0.04, "Ho": 0.0, "Ti": 0.0}, "lowest_empty_state_shares": {"O": 0.23, "Si": 0.0, "Hf": 0.05, "Ho": 0.0, "Ti": 0.71}, "threshold_shift_V": -0.407, "largest_force_left_eV_per_angstrom": 0.07, "dopants": {"Ho": {"effective_coordination_number": 5.43, "oxygen_bond_angstrom": 2.241, "share_of_its_oxygens_on_Si": 0.4, "share_of_its_oxygens_on_Hf": 0.8}, "Ti": {"effective_coordination_number": 3.87, "oxygen_bond_angstrom": 1.827, "share_of_its_oxygens_on_Si": 0.14, "share_of_its_oxygens_on_Hf": 0.71}}, "Si_O_Si_bridges": 42, "oxygens_on_one_Si": 12, "O_O_bonds": 0}, "structure_from_the_learned_potentials": {"cell_angstrom": [10.5, 10.5, 29.0], "elements": "O Si O O O O O O O O O O O Si Si Si O O Si Si O O O O Si Si O Si Si O Si O Si O O O O Si O Si Si O O O Si O O O O O Si O O O O O O O Si O Si O Si O O Si Si Si Si O O O O Hf O O O Hf O O O Hf O O Hf O O Hf Hf O O Hf O O O O Hf O O O O Hf Hf O Hf O Hf Hf O Hf O O O Hf O O Hf O O Hf O O O Hf Hf O Hf O O O O Hf Hf O O Hf O O O O O Hf O O O Ho O Ho O Ho Ho O O O O Ti O O Ho O Ti Ho O O O", "tags": "100110001110111100110010000011100110110001111101011010011110000111001100121121222111221122211111122121222221211212221121221121112212211221112221111111111111111111111", "positions_angstrom": [[7.541, 9.904, 12.044], [8.002, 7.991, 5.95], [7.133, 3.147, 7.321], [7.963, 6.414, 9.274], [0.864, 4.234, 9.683], [8.863, 3.274, 5.413], [6.727, 7.056, 5.563], [1.797, 2.548, 8.4], [6.851, 7.567, 11.27], [2.263, 5.937, 10.908], [3.967, 9.45, 10.562], [3.029, 1.208, 6.486], [8.822, 8.779, 9.928], [7.128, 7.273, 15.134], [0.664, 1.08, 11.747], [1.161, 6.97, 11.544], [7.755, 9.486, 5.288], [6.931, 1.698, 5.064], [5.316, 3.587, 10.357], [2.552, 7.876, 14.052], [6.109, 5.636, 7.696], [7.339, 0.576, 7.424], [0.202, 1.695, 10.314], [2.779, 5.827, 8.301], [5.842, 5.8, 6.109], [6.678, 1.872, 8.191], [9.803, 2.257, 7.869], [6.895, 0.259, 5.866], [4.912, 9.069, 9.328], [9.088, 2.591, 14.9], [9.419, 2.789, 13.313], [10.271, 7.116, 8.081], [10.006, 3.238, 6.55], [3.979, 10.141, 16.501], [5.174, 3.013, 11.841], [5.298, 10.439, 5.868], [6.078, 5.082, 10.321], [8.695, 0.218, 12.755], [10.113, 4.796, 6.996], [2.876, 5.554, 6.702], [8.895, 7.682, 8.739], [6.47, 2.573, 9.681], [8.372, 1.796, 12.55], [2.147, 0.429, 11.785], [7.382, 8.973, 10.742], [0.413, 2.265, 12.847], [8.03, 8.326, 7.534], [3.77, 3.942, 9.837], [1.516, 6.285, 6.117], [5.632, 7.409, 14.624], [2.76, 9.414, 11.589], [4.183, 9.732, 8.033], [8.961, 10.311, 14.297], [0.881, 2.665, 5.901], [4.234, 6.1, 5.978], [6.359, 9.717, 9.7], [10.127, 6.631, 11.322], [3.368, 8.774, 12.972], [2.426, 4.918, 9.654], [3.01, 3.944, 6.508], [10.464, 6.344, 6.657], [6.355, 4.455, 5.294], [4.367, 0.51, 7.071], [10.13, 10.37, 12.056], [1.586, 8.459, 11.015], [6.301, 6.252, 9.174], [2.219, 2.569, 6.82], [7.271, 3.165, 5.708], [0.401, 2.73, 9.118], [5.216, 7.476, 9.144], [9.401, 7.14, 5.651], [5.075, 1.674, 7.974], [7.327, 4.855, 19.54], [9.122, 10.105, 23.508], [3.901, 7.258, 20.228], [0.295, 7.265, 20.28], [5.622, 8.641, 22.115], [9.215, 0.75, 19.829], [2.122, 0.864, 21.928], [2.122, 3.39, 22.116], [7.372, 0.898, 23.884], [4.985, 5.542, 15.245], [1.389, 7.089, 13.184], [9.456, 1.674, 18.015], [7.371, 7.523, 22.405], [3.87, 6.149, 23.876], [4.296, 4.591, 16.837], [1.901, 10.408, 16.358], [2.122, 10.106, 23.51], [3.873, 8.957, 23.936], [9.12, 0.859, 21.925], [5.515, 0.806, 19.764], [8.767, 9.553, 18.892], [9.139, 4.347, 13.08], [0.405, 9.992, 20.074], [4.186, 4.672, 19.699], [9.281, 0.913, 16.088], [3.872, 0.899, 23.88], [2.122, 8.639, 22.117], [6.017, 9.772, 18.509], [5.622, 6.115, 21.923], [2.137, 0.596, 19.832], [3.872, 2.274, 22.409], [9.122, 3.384, 22.12], [5.622, 4.858, 23.505], [7.369, 3.709, 23.935], [3.87, 7.525, 22.406], [7.394, 8.261, 18.174], [7.371, 8.957, 23.931], [5.69, 5.986, 19.812], [3.873, 10.068, 19.971], [0.373, 3.706, 23.935], [7.369, 1.575, 20.228], [5.623, 10.108, 23.508], [9.123, 8.636, 22.117], [0.369, 6.147, 23.885], [8.989, 5.877, 19.832], [3.874, 2.083, 20.223], [9.125, 6.108, 21.924], [0.204, 8.514, 18.643], [2.116, 6.113, 21.926], [3.872, 3.708, 23.934], [10.431, 6.379, 15.479], [0.437, 3.121, 18.334], [0.371, 7.519, 22.41], [9.149, 7.076, 18.21], [3.819, 3.308, 18.336], [2.082, 4.333, 18.159], [0.372, 8.956, 23.936], [7.371, 6.15, 23.876], [7.775, 8.39, 16.125], [2.121, 4.857, 23.508], [7.371, 2.271, 22.41], [0.4, 2.015, 20.24], [5.236, 1.86, 17.948], [0.372, 2.271, 22.409], [5.622, 3.391, 22.114], [0.787, 1.366, 15.817], [2.192, 1.818, 18.164], [7.35, 7.393, 20.23], [5.624, 0.865, 21.928], [9.122, 4.856, 23.508], [0.37, 0.896, 23.88], [10.49, 4.599, 19.632], [8.241, 6.993, 13.948], [9.967, 8.303, 14.84], [1.968, 9.666, 18.234], [8.865, 4.85, 15.359], [3.177, 6.798, 15.085], [3.987, 8.586, 18.384], [8.198, 5.993, 11.853], [1.691, 8.972, 14.917], [5.02, 1.756, 14.924], [3.778, 4.293, 14.119], [7.262, 0.681, 16.323], [5.491, 0.82, 16.381], [6.314, 4.301, 14.192], [1.775, 7.13, 17.959], [1.67, 5.585, 16.366], [7.041, 5.89, 16.046], [5.046, 3.147, 13.669], [2.094, 5.861, 19.768], [10.376, 4.134, 16.763], [10.365, 9.57, 16.687], [5.667, 7.118, 18.129]]}, "structure_after_r2SCAN": {"cell_angstrom": [10.5, 10.5, 29.0], "elements": "O Si O O O O O O O O O O O Si Si Si O O Si Si O O O O Si Si O Si Si O Si O Si O O O O Si O Si Si O O O Si O O O O O Si O O O O O O O Si O Si O Si O O Si Si Si Si O O O O Hf O O O Hf O O O Hf O O Hf O O Hf Hf O O Hf O O O O Hf O O O O Hf Hf O Hf O Hf Hf O Hf O O O Hf O O Hf O O Hf O O O Hf Hf O Hf O O O O Hf Hf O O Hf O O O O O Hf O O O Ho O Ho O Ho Ho O O O O Ti O O Ho O Ti Ho O O O", "tags": "100110001110111100110010000011100110110001111101011010011110000111001100121121222111221122211111122121222221211212221121221121112212211221112221111111111111111111111", "positions_angstrom": [[7.637, 10.167, 11.958], [8.002, 7.991, 5.95], [7.133, 3.147, 7.321], [7.943, 6.453, 9.314], [0.853, 4.249, 9.665], [8.863, 3.274, 5.413], [6.727, 7.056, 5.563], [1.797, 2.548, 8.4], [6.956, 7.743, 11.397], [2.203, 5.992, 10.893], [3.97, 9.453, 10.545], [3.029, 1.208, 6.486], [8.844, 8.844, 9.878], [7.146, 7.421, 15.199], [0.716, 1.187, 11.773], [1.09, 7.04, 11.496], [7.755, 9.486, 5.288], [6.931, 1.698, 5.064], [5.314, 3.614, 10.347], [2.474, 7.944, 13.986], [6.109, 5.636, 7.696], [7.339, 0.576, 7.424], [0.187, 1.73, 10.331], [2.779, 5.827, 8.301], [5.842, 5.8, 6.109], [6.678, 1.872, 8.191], [9.803, 2.257, 7.869], [6.895, 0.259, 5.866], [4.943, 9.097, 9.334], [9.253, 2.82, 14.956], [9.581, 2.994, 13.36], [10.271, 7.116, 8.081], [10.006, 3.238, 6.55], [4.056, 10.435, 16.55], [5.196, 3.007, 11.818], [5.298, 10.439, 5.868], [6.063, 5.114, 10.328], [8.73, 0.43, 12.816], [10.113, 4.796, 6.996], [2.876, 5.554, 6.702], [8.895, 7.682, 8.739], [6.473, 2.599, 9.666], [8.492, 2.029, 12.607], [2.181, 0.501, 11.721], [7.454, 9.107, 10.752], [0.538, 2.426, 12.833], [8.03, 8.326, 7.534], [3.754, 3.978, 9.864], [1.516, 6.285, 6.117], [5.662, 7.578, 14.653], [2.73, 9.463, 11.529], [4.183, 9.732, 8.033], [8.897, 10.562, 14.382], [0.881, 2.665, 5.901], [4.234, 6.1, 5.978], [6.373, 9.776, 9.707], [10.061, 6.697, 11.244], [3.304, 8.837, 12.927], [2.407, 4.947, 9.664], [3.01, 3.944, 6.508], [10.464, 6.344, 6.657], [6.355, 4.455, 5.294], [4.367, 0.51, 7.071], [10.197, 10.506, 12.22], [1.541, 8.523, 10.957], [6.305, 6.254, 9.165], [2.219, 2.569, 6.82], [7.271, 3.165, 5.708], [0.399, 2.741, 9.116], [5.267, 7.506, 9.18], [9.401, 7.14, 5.651], [5.075, 1.674, 7.974], [7.373, 5.314, 19.664], [9.155, 10.568, 23.592], [3.936, 7.714, 20.316], [0.354, 7.72, 20.362], [5.655, 9.105, 22.198], [9.252, 1.202, 19.894], [2.155, 1.328, 22.012], [2.156, 3.853, 22.2], [7.406, 1.362, 23.968], [5.005, 5.692, 15.155], [1.291, 7.186, 13.138], [9.614, 2.045, 18.048], [7.404, 7.986, 22.488], [3.904, 6.613, 23.96], [4.302, 4.899, 16.815], [1.98, 10.513, 16.304], [2.156, 10.57, 23.593], [3.906, 9.421, 24.02], [9.153, 1.322, 22.009], [5.549, 1.258, 19.852], [8.815, 10.011, 18.939], [9.333, 4.562, 13.154], [0.441, 10.447, 20.148], [4.259, 5.137, 19.721], [9.406, 1.177, 16.173], [3.906, 1.362, 23.963], [2.156, 9.103, 22.201], [6.025, 10.198, 18.608], [5.656, 6.579, 22.007], [2.167, 1.05, 19.904], [3.905, 2.738, 22.493], [9.155, 3.848, 22.204], [5.656, 5.322, 23.589], [7.402, 4.172, 24.018], [3.904, 7.989, 22.49], [7.438, 8.708, 18.227], [7.404, 9.42, 24.015], [5.742, 6.444, 19.898], [3.895, 10.526, 20.061], [0.407, 4.169, 24.018], [7.408, 2.015, 20.289], [5.656, 10.571, 23.592], [9.157, 9.1, 22.2], [0.403, 6.61, 23.968], [9.031, 6.344, 19.93], [3.94, 2.547, 20.308], [9.159, 6.572, 22.007], [0.24, 8.959, 18.73], [2.15, 6.577, 22.01], [3.906, 4.172, 24.018], [10.449, 6.694, 15.602], [0.512, 3.57, 18.445], [0.405, 7.983, 22.494], [9.186, 7.524, 18.307], [3.857, 3.729, 18.405], [2.142, 4.813, 18.288], [0.406, 9.419, 24.02], [7.405, 6.613, 23.96], [7.789, 8.559, 16.165], [2.155, 5.321, 23.591], [7.404, 2.735, 22.494], [0.416, 2.475, 20.333], [5.266, 2.24, 18.004], [0.406, 2.734, 22.492], [5.655, 3.855, 22.198], [0.948, 1.5, 15.777], [2.234, 2.327, 18.306], [7.388, 7.873, 20.302], [5.658, 1.329, 22.011], [9.156, 5.32, 23.592], [0.403, 1.36, 23.964], [10.524, 5.084, 19.684], [8.288, 7.159, 14.017], [9.91, 8.551, 14.893], [2.008, 10.126, 18.29], [9.003, 5.106, 15.368], [3.164, 6.861, 14.965], [4.042, 9.031, 18.514], [8.172, 6.109, 11.971], [1.677, 9.035, 14.919], [5.339, 1.99, 15.008], [3.912, 4.322, 14.099], [7.402, 0.884, 16.557], [5.619, 1.094, 16.524], [6.43, 4.591, 13.971], [1.84, 7.58, 18.033], [1.71, 5.991, 16.495], [7.07, 6.001, 16.036], [5.245, 3.279, 13.63], [2.156, 6.335, 19.854], [10.53, 4.44, 16.771], [10.397, 9.808, 16.703], [5.724, 7.559, 18.204]]}, "notes_on_the_results": {"known_limit": "Where our DFT code holds a lanthanide's 4f shell in the core, it uses pslibrary's PAW files with an added f projector. That projector was set by agreement with VASP, so a repeat in VASP isn't wholly independent. "}, "run_times": ["melt and quench of 2 cells with the learned potential PET-MAD, 64 runs (165 atoms): 2,099 to 6,058 s each on 4 vCPUs (AMD EPYC, Intel Xeon).", "r²SCAN relaxation in our DFT code, 128 runs (165 atoms): 140 to 911 s each on 16 vCPUs (AMD EPYC, Intel Xeon).", "HSE06 single point in our DFT code, 4 runs (165 atoms): 481 to 736 s each on 16 vCPUs (AMD EPYC)."]}